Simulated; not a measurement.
{"formula": "La2Pt6Sn", "space_group": "C2/m", "property": "Mössbauer parameters", "of": {"nucleus": "119Sn"}, "method": {"name": "r²SCAN", "program": "dft", "known_error": "In our tests its isomer shifts missed 27 measured ones by 0.12 mm/s on average, and its splittings were typically a quarter off, and too large for tin(II)."}, "notes": ["The parameters are for atoms at rest. Velocities are for the γ ray of 23.87 keV. The splitting has the sign of eQVzz, for the excited level's tabulated quadrupole moment Q of −132 mb (Stone, IAEA, INDC(NDS)-0833, 2021).", "The isomer shift is against CaSnO₃ or SnO₂, from the density at the nucleus by a straight line that is fitted to the measured shifts of 27 sites. How well it ranks similar crystals hasn't been tested.", "Spin–orbit coupling is left out, which can move the gradients at and beside Pt and Sn. In our tests it moved some heavy elements' by next to nothing, and Bi's in Bi₂Se₃ by over half."], "structure": {"cell": {"a": 9.945, "b": 5.764, "c": 6.483, "beta": 103.48}, "sites": [["La", "4i", 0.3608, 0, 0.1649], ["Pt", "4i", 0.1195, 0, 0.6781], ["Pt", "8j", 0.14, 0.2604, 0.3194], ["Sn", "2a", 0, 0, 0]], "relaxed_in": "r²SCAN", "starting_structure": "a calculated one from the Alexandria database"}, "values": {"sites": {"Sn": {"isomer_shift_mm_per_s": 1.38, "quadrupole_splitting_mm_per_s": 0.88, "Vzz_1e21_V_per_m2": -10.6, "asymmetry": 0.14, "Vzz_axis": "along c"}}}, "ground_state": {"method": "r²SCAN", "program": "dft", "energy_above_hull_meV_per_atom": 34, "magnetic_order": "none"}, "notes_on_the_results": {"notes": ["By Löwdin's projections, Sn's valence shell holds 1.30 s and 2.80 p electrons, of which the p orbital along the axis of Vzz holds 1.02 electrons, and the two across it 0.89 each on average. These counts move charge from anions to cations, so they compare only between sites with like neighbours, and to about 0.03 electron. In our tests an imbalance of under 0.2 electron followed the gradient poorly. In a few test crystals an s electron was worth about +3.6 mm/s of shift, and a p electron −0.4."]}, "run_times": {"this_property": ["r²SCAN single point with electric field gradients, 2 runs (9 atoms): 25 s (1,089 k-points) and 44 s (2,156 k-points) on 16 vCPUs (AMD EPYC).", "r²SCAN single point (9 atoms, 525 k-points): 18 s on 16 vCPUs (AMD EPYC).", "Together these used 23 vCPU-minutes."]}}